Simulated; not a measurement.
{"material": "amorphous SiO₂/largely crystalline HfO₂ with an oxide layer of 75% Nd and 25% In", "family": "dipole layers between amorphous silica and largely crystalline hafnia", "design": {"dopant": "In", "codopant": "Nd", "share": 75}, "added_cations_1e14_per_cm2": {"In": 1.81, "Nd": 5.44}, "method": "Learned potentials made this structure. NEP89 quenched the two films, and PET-MAD relaxed them, and then, with every mass set to 25 u, melted the middle of the stack at 5000 K, held it at 3200 K for 4.5 ps, cooled it to 1400 K in 9 ps and then to 100 K, and relaxed it. r²SCAN in our DFT code at 500 eV (PAW, Γ point, dipole correction) then relaxed it for up to 12 steps, towards 0.12 eV/Å. Atoms tagged 0 stayed where the potentials put them, and those tagged 2 moved as one body. The undoped stacks' and crystalline oxides' values were calculated beforehand in our DFT code, with the same PAW files. A threshold shift is the vacuum step of a blank, which is the same stack with a layer of HfO₂, less this stack's. The learned potential is poor for open 4f shells, so it melted La in place of Nd, and only the DFT relaxation tells the two apart. There Nd is trivalent, with its 4f electrons held in the core, so their levels are left out of the gap.", "check_against_measurements": "This method missed its check: for six elements, differences between mean shifts were 0.32 V off, where 0.25 was allowed and predicting no change gives 0.44. That supports a large change's direction, and not its size. The other quantities are unchecked. No measured shift was compared for In. No measured shift was compared for Nd.", "limits": "There is no silicon channel, gate metal or fixed charge, and the layer was put at the interface by hand. The potentials have no explicit long-range electrostatics. PET-MAD's energies favour large dipoles more than r²SCAN's do, so it probably exaggerates differences between layers. The slab's free faces can set its gap. The melt's height is fixed by an assumed volume for each oxide, which the added thickness mostly repeats.", "note": "This is one small glass. Its step scatters from glass to glass by 0.6 to 1.2 V, depending on the layer, so only the mean of many is a prediction. A state's shares are as our DFT code divides it among the atoms, and another division would give other shares.", "caution": "Some of these results are doubtful; see the notes after them.", "zero_of_the_shifts": "The blank only adds HfO₂ to HfO₂, which should shift nothing, yet its vacuum step lies 0.26 ± 0.05 V from that of the stack with no layer, for an unknown cause. So the zero of these shifts is unsure by about that much, and those from the blank were mostly more negative than the measured ones.", "threshold_shift_of_all_cells_V": {"mean": -0.506, "standard_error": 0.07, "cells": 128, "mean_from_the_stack_with_no_layer": -0.242}, "r2SCAN": {"vacuum_step_hafnia_less_silica_eV": -1.567, "slab_gap_eV": 3.294, "highest_filled_state_shares": {"O": 0.94, "Si": 0.03, "Hf": 0.0, "Nd": 0.02, "In": 0.0}, "lowest_empty_state_shares": {"O": 0.51, "Si": 0.03, "Hf": 0.02, "Nd": 0.02, "In": 0.42}, "threshold_shift_V": -0.059, "largest_force_left_eV_per_angstrom": 0.111, "dopants": {"In": {"effective_coordination_number": 4.07, "oxygen_bond_angstrom": 2.116, "share_of_its_oxygens_on_Si": 0.33, "share_of_its_oxygens_on_Hf": 0.56}, "Nd": {"effective_coordination_number": 5.3, "oxygen_bond_angstrom": 2.368, "share_of_its_oxygens_on_Si": 0.54, "share_of_its_oxygens_on_Hf": 0.5}}, "Si_O_Si_bridges": 40, "oxygens_on_one_Si": 17, "O_O_bonds": 0}, "structure_from_the_learned_potentials": {"cell_angstrom": [10.5, 10.5, 30.0], "elements": "O Si O O O O O O O O O O O Si Si Si O O Si Si O O O O Si Si O Si Si O Si O Si O O O O Si O Si Si O O O Si O O O O O Si O O O O O O O Si O Si O Si O O Si Si Si Si O O O O Hf O O O Hf O O O Hf O O Hf O O Hf Hf O O Hf O O O O Hf O O O O Hf Hf O Hf O Hf Hf O Hf O O O Hf O O Hf O O Hf O O O Hf Hf O Hf O O O O Hf Hf O O Hf O O O O O Hf O O Nd O O In O Nd O O O Nd O O Nd O O O In O Nd Nd", "tags": "10011000111011110011001000001110011011000111110101101001111000011100110012112122211122112221111112212122222121121222112122112111221221122111222111111111111111111111", "positions_angstrom": [[9.698, 6.725, 12.252], [8.002, 7.991, 6.379], [7.133, 3.147, 7.75], [7.994, 6.466, 9.79], [7.457, 1.861, 17.122], [8.863, 3.274, 5.842], [6.727, 7.056, 5.993], [1.797, 2.548, 8.829], [1.136, 7.346, 10.391], [3.815, 3.368, 17.036], [2.734, 5.643, 11.46], [3.029, 1.208, 6.915], [0.1, 9.451, 12.271], [4.749, 0.716, 12.05], [9.17, 5.594, 17.49], [3.778, 7.078, 15.231], [7.755, 9.486, 5.718], [6.931, 1.698, 5.494], [3.77, 2.596, 15.568], [3.316, 10.151, 14.685], [6.109, 5.636, 8.126], [7.339, 0.576, 7.854], [0.034, 3.439, 10.637], [2.779, 5.827, 8.731], [5.842, 5.8, 6.538], [6.678, 1.872, 8.621], [9.803, 2.257, 8.298], [6.895, 0.259, 6.295], [4.638, 8.946, 9.787], [1.425, 7.576, 12.845], [2.239, 6.175, 12.959], [10.271, 7.116, 8.51], [10.006, 3.238, 6.98], [1.725, 10.002, 14.776], [7.806, 3.169, 12.371], [5.298, 10.439, 6.297], [5.962, 5.808, 10.979], [7.5, 1.728, 11.702], [10.113, 4.796, 7.426], [2.876, 5.554, 7.131], [8.895, 7.682, 9.169], [7.018, 2.028, 10.166], [2.215, 3.012, 15.25], [4.938, 10.045, 10.92], [0.108, 7.92, 11.494], [0.108, 5.944, 16.862], [8.03, 8.326, 7.964], [3.695, 0.913, 15.736], [1.516, 6.285, 6.546], [3.985, 10.43, 13.272], [10.278, 0.518, 11.83], [4.183, 9.732, 8.463], [4.133, 2.131, 11.685], [0.881, 2.665, 6.33], [4.234, 6.1, 6.408], [9.374, 8.513, 10.442], [3.68, 6.511, 13.708], [3.549, 7.879, 10.271], [2.547, 6.63, 10.143], [3.01, 3.944, 6.938], [10.464, 6.344, 7.087], [6.355, 4.455, 5.723], [4.367, 0.51, 7.501], [8.667, 0.636, 11.66], [0.432, 0.855, 10.372], [6.366, 6.419, 9.533], [2.219, 2.569, 7.249], [7.271, 3.165, 6.138], [0.373, 2.288, 9.57], [5.91, 7.982, 9.469], [9.401, 7.14, 6.08], [5.075, 1.674, 8.403], [7.318, 9.773, 20.712], [9.13, 9.952, 24.079], [8.034, 7.983, 14.048], [0.425, 9.815, 20.453], [5.629, 8.488, 22.685], [9.082, 5.673, 20.444], [2.13, 0.711, 22.499], [2.13, 3.236, 22.687], [7.38, 0.745, 24.454], [7.29, 8.4, 19.132], [0.275, 7.027, 20.732], [6.71, 5.678, 13.756], [7.379, 7.37, 22.975], [3.878, 5.996, 24.446], [9.824, 10.041, 16.1], [2.125, 0.408, 20.322], [2.13, 9.953, 24.08], [3.881, 8.804, 24.506], [9.128, 0.705, 22.496], [5.625, 0.499, 20.337], [7.457, 1.822, 20.717], [8.853, 6.78, 18.643], [2.06, 1.888, 18.863], [7.459, 7.084, 20.844], [3.756, 3.034, 19.074], [3.88, 0.746, 24.45], [2.13, 8.486, 22.688], [3.87, 7.024, 20.93], [5.63, 5.962, 22.494], [0.395, 3.113, 19.189], [3.88, 2.121, 22.979], [9.13, 3.231, 22.69], [5.63, 4.705, 24.075], [7.377, 3.555, 24.505], [3.878, 7.372, 22.977], [7.534, 2.796, 18.878], [7.379, 8.804, 24.502], [1.773, 4.604, 16.562], [5.982, 9.9, 18.582], [0.381, 3.552, 24.505], [9.145, 4.339, 18.567], [5.631, 9.954, 24.079], [9.131, 8.483, 22.687], [0.377, 5.994, 24.455], [9.163, 0.364, 20.438], [2.035, 4.491, 18.636], [9.133, 5.955, 22.494], [2.167, 5.897, 20.329], [2.124, 5.96, 22.496], [3.88, 3.555, 24.505], [3.89, 9.892, 20.211], [7.027, 6.89, 15.426], [0.379, 7.366, 22.98], [0.313, 4.566, 20.561], [5.6, 5.911, 20.428], [3.798, 1.865, 20.828], [0.38, 8.802, 24.506], [7.379, 5.996, 24.446], [5.728, 7.101, 18.853], [2.129, 4.704, 24.078], [7.378, 2.118, 22.98], [8.895, 9.645, 18.748], [7.17, 4.588, 20.06], [0.38, 2.118, 22.979], [5.63, 3.238, 22.684], [5.565, 2.158, 19.004], [0.412, 3.204, 17.072], [0.434, 1.843, 20.875], [5.632, 0.712, 22.498], [9.13, 4.703, 24.079], [0.378, 0.743, 24.45], [9.334, 1.77, 18.953], [5.33, 3.966, 12.572], [2.295, 7.165, 18.861], [1.986, 9.943, 18.188], [7.936, 10.43, 16.929], [7.389, 8.404, 16.832], [0.38, 8.334, 18.572], [4.039, 4.634, 20.18], [2.544, 6.511, 16.086], [6.28, 1.058, 12.544], [10.347, 8.466, 14.493], [4.864, 3.117, 14.574], [5.138, 6.687, 15.965], [3.982, 8.608, 18.155], [1.372, 5.101, 13.774], [3.878, 8.747, 15.35], [8.025, 5.485, 16.403], [7.644, 6.692, 12.259], [0.196, 1.523, 13.013], [10.201, 3.741, 12.762], [1.06, 1.032, 16.478]]}, "structure_after_r2SCAN": {"cell_angstrom": [10.5, 10.5, 30.0], "elements": "O Si O O O O O O O O O O O Si Si Si O O Si Si O O O O Si Si O Si Si O Si O Si O O O O Si O Si Si O O O Si O O O O O Si O O O O O O O Si O Si O Si O O Si Si Si Si O O O O Hf O O O Hf O O O Hf O O Hf O O Hf Hf O O Hf O O O O Hf O O O O Hf Hf O Hf O Hf Hf O Hf O O O Hf O O Hf O O Hf O O O Hf Hf O Hf O O O O Hf Hf O O Hf O O O O O Hf O O Nd O O In O Nd O O O Nd O O Nd O O O In O Nd Nd", "tags": "10011000111011110011001000001110011011000111110101101001111000011100110012112122211122112221111112212122222121121222112122112111221221122111222111111111111111111111", "positions_angstrom": [[9.708, 6.738, 12.232], [8.002, 7.991, 6.379], [7.133, 3.147, 7.75], [7.977, 6.477, 9.809], [7.301, 1.73, 16.944], [8.863, 3.274, 5.842], [6.727, 7.056, 5.993], [1.797, 2.548, 8.829], [1.168, 7.438, 10.344], [3.669, 3.313, 16.896], [2.62, 5.613, 11.43], [3.029, 1.208, 6.915], [0.114, 9.448, 12.243], [4.754, 0.686, 12.04], [9.086, 5.498, 17.325], [3.737, 6.993, 15.178], [7.755, 9.486, 5.718], [6.931, 1.698, 5.494], [3.687, 2.529, 15.43], [3.275, 10.071, 14.625], [6.109, 5.636, 8.126], [7.339, 0.576, 7.854], [0.024, 3.44, 10.617], [2.779, 5.827, 8.731], [5.842, 5.8, 6.538], [6.678, 1.872, 8.621], [9.803, 2.257, 8.298], [6.895, 0.259, 6.295], [4.647, 8.935, 9.781], [1.406, 7.559, 12.816], [2.171, 6.133, 12.934], [10.271, 7.116, 8.51], [10.006, 3.238, 6.98], [1.684, 9.929, 14.664], [7.855, 3.095, 12.367], [5.298, 10.439, 6.297], [5.918, 5.733, 10.934], [7.518, 1.663, 11.684], [10.113, 4.796, 7.426], [2.876, 5.554, 7.131], [8.895, 7.682, 9.169], [7.01, 2.022, 10.172], [2.132, 2.898, 15.074], [4.97, 10.032, 10.902], [0.124, 7.918, 11.471], [0.033, 5.873, 16.731], [8.03, 8.326, 7.964], [3.606, 0.85, 15.668], [1.516, 6.285, 6.546], [4.012, 10.347, 13.245], [10.266, 0.501, 11.793], [4.183, 9.732, 8.463], [4.142, 2.098, 11.682], [0.881, 2.665, 6.33], [4.234, 6.1, 6.408], [9.363, 8.511, 10.442], [3.62, 6.456, 13.654], [3.596, 7.838, 10.288], [2.541, 6.636, 10.135], [3.01, 3.944, 6.938], [10.464, 6.344, 7.087], [6.355, 4.455, 5.723], [4.367, 0.51, 7.501], [8.651, 0.547, 11.61], [0.422, 0.849, 10.344], [6.339, 6.402, 9.534], [2.219, 2.569, 7.249], [7.271, 3.165, 6.138], [0.372, 2.291, 9.562], [5.93, 7.98, 9.474], [9.401, 7.14, 6.08], [5.075, 1.674, 8.403], [7.143, 9.623, 20.539], [8.961, 9.762, 23.903], [8.001, 7.992, 13.96], [0.26, 9.662, 20.304], [5.461, 8.298, 22.51], [8.926, 5.532, 20.264], [1.961, 0.521, 22.323], [1.962, 3.046, 22.512], [7.212, 0.555, 24.279], [7.113, 8.276, 18.94], [0.099, 6.876, 20.552], [6.717, 5.647, 13.613], [7.21, 7.18, 22.8], [3.71, 5.806, 24.271], [9.807, 9.935, 16.029], [1.957, 0.258, 20.131], [1.962, 9.763, 23.904], [3.712, 8.614, 24.331], [8.959, 0.516, 22.32], [5.456, 0.344, 20.149], [7.293, 1.668, 20.534], [8.735, 6.673, 18.469], [1.911, 1.751, 18.664], [7.294, 6.928, 20.667], [3.605, 2.899, 18.919], [3.712, 0.556, 24.275], [1.962, 8.296, 22.512], [3.714, 6.863, 20.765], [5.462, 5.772, 22.318], [0.242, 2.985, 19.012], [3.711, 1.931, 22.804], [8.961, 3.041, 22.515], [5.462, 4.515, 23.9], [7.208, 3.366, 24.33], [3.71, 7.182, 22.801], [7.373, 2.662, 18.689], [7.21, 8.614, 24.326], [1.671, 4.491, 16.391], [5.781, 9.748, 18.416], [0.213, 3.363, 24.33], [9.024, 4.225, 18.376], [5.462, 9.764, 23.903], [8.963, 8.293, 22.512], [0.209, 5.804, 24.28], [8.992, 0.228, 20.26], [1.875, 4.364, 18.504], [8.965, 5.765, 22.319], [2.016, 5.753, 20.156], [1.956, 5.77, 22.321], [3.712, 3.365, 24.329], [3.711, 9.735, 20.045], [6.984, 6.821, 15.285], [0.211, 7.176, 22.805], [0.125, 4.4, 20.415], [5.448, 5.771, 20.248], [3.618, 1.702, 20.651], [0.212, 8.612, 24.331], [7.211, 5.807, 24.271], [5.541, 6.982, 18.689], [1.961, 4.514, 23.903], [7.21, 1.928, 22.805], [8.738, 9.527, 18.595], [7.005, 4.453, 19.831], [0.212, 1.928, 22.804], [5.461, 3.048, 22.509], [5.403, 2.02, 18.836], [0.312, 3.08, 16.888], [0.286, 1.684, 20.69], [5.464, 0.522, 22.322], [8.962, 4.513, 23.903], [0.209, 0.553, 24.275], [9.173, 1.652, 18.787], [5.476, 3.856, 12.511], [2.13, 7.056, 18.74], [1.813, 9.808, 18.028], [7.881, 10.326, 16.73], [7.302, 8.31, 16.702], [0.212, 8.216, 18.492], [3.894, 4.487, 20.019], [2.54, 6.406, 16.063], [6.288, 1.04, 12.546], [10.289, 8.436, 14.376], [4.809, 3.066, 14.482], [5.12, 6.598, 15.848], [3.792, 8.464, 18.042], [1.283, 5.098, 13.794], [3.81, 8.67, 15.338], [7.972, 5.383, 16.208], [7.652, 6.73, 12.165], [0.139, 1.518, 12.974], [10.193, 3.691, 12.731], [1.049, 0.91, 16.373]]}, "notes_on_the_results": {"known_limit": "Where our DFT code holds a lanthanide's 4f shell in the core, it uses pslibrary's PAW files with an added f projector. That projector was set by agreement with VASP, so a repeat in VASP isn't wholly independent. "}, "run_times": ["melt and quench of 2 cells with the learned potential PET-MAD, 64 runs (164 atoms): 2,383 to 6,488 s each on 4 vCPUs (AMD EPYC, Intel Xeon).", "r²SCAN relaxation in our DFT code, 128 runs (164 atoms): 178 to 1,226 s each on 16 vCPUs (AMD EPYC, Intel Xeon).", "HSE06 single point in our DFT code, 4 runs (164 atoms): 500 to 1,017 s each on 16 vCPUs (AMD EPYC, Intel Xeon)."]}